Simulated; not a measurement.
{"formula": "La6AuTe5", "space_group": "C2/m", "property": "plasma frequency and Fermi velocity", "method": {"name": "r²SCAN+rVV10", "program": "The DFT code and BoltzTraP2 26.3.1", "known_error": "In our tests on 28 metals, its plasma frequencies missed the measured ones by 13% in the median and were mostly too high, most of all in the magnets Fe and FeSn, at 1.7 and 2.6 times the measured."}, "notes": ["BoltzTraP2 interpolated the bands from 1233 irreducible k-points. The sums over the Fermi surface are at 300 K, without spin–orbit coupling. The plasma frequency is Drude's, unscreened. All electrons are taken to have one mean free path λ, which isn't calculated. Correlations that make electrons heavier are left out."], "values": {"plasma_frequency_eV": 1.91, "rms_fermi_velocity_1e5_m_per_s": 2.89, "resistivity_times_mean_free_path_1e-16_ohm_m2": 42.6, "lowest_plasma_frequency_eV": 1.79, "highest_plasma_frequency_eV": 2.01, "resistivity_times_mean_free_path_along_best_axis_1e-16_ohm_m2": 37.5, "resistivity_times_mean_free_path_along_worst_axis_1e-16_ohm_m2": 47.6}, "structure": {"cell": {"a": 7.9, "b": 13.637, "c": 7.866, "beta": 109.63}, "sites": [["La", "4i", 0.2375, 0, 0.753], ["La", "8j", 0.2382, 0.1597, 0.2385], ["Au", "2a", 0, 0, 0], ["Te", "2d", 0, 0.5, 0.5], ["Te", "4g", 0, 0.3354, 0], ["Te", "4h", 0, 0.1749, 0.5]], "relaxed_in": "r²SCAN+rVV10", "starting_structure": "a calculated one from the Alexandria database"}, "ground_state": {"method": "r²SCAN+rVV10", "program": "dft", "energy_above_hull_meV_per_atom": 0, "magnetic_order": "none"}, "notes_on_the_results": {"notes": ["The plasma frequency is 2.01 eV at 10° from [101], 1.92 at 10° from [10−1] and 1.79 along b, with a root mean square of 1.91. On their own k-mesh, these sums have 0.55 states per eV and atom at the Fermi level.", "The resistivity times λ is 37.5 × 10⁻¹⁶ Ω m² at 7° from [101], 44.0 at 7° from [10−1] and 47.6 along b, with a harmonic mean of 42.6."]}, "run_times": {"this_property": ["r²SCAN+rVV10 single point with band energies, 7 runs (12 atoms, 5×5×5 k-mesh): from 20 s (bands at 64 k-points) to 1.7 min (bands at 1,233 k-points) on 16 vCPUs (AMD EPYC), summing to 5.5 min.", "BoltzTraP2, band interpolation and Boltzmann transport, 4 runs (12 atoms): from 3 s (8 bands, 64 irreducible k-points) to 8 s (8 bands, 1,233 irreducible k-points) on 4 vCPUs (AMD EPYC), summing to 18 s.", "Together these used 89 vCPU-minutes."]}}